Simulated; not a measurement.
{"layers_of": "EtCp", "formula": "C7H9", "series": "Only the coverage changes.", "abbreviations": {"EtCp": "ethylcyclopentadienyl, C7H9"}, "face": "RuAl(100)", "about": "Part of a network of reactions for the thermal atomic layer deposition of RuAl on itself. The slab was cut from the crystal at rev-vdW-DF2's lattice (a = 2.993 Å), and is 8.8 Å thick, with its lowest 57% of atoms held and Al outermost. In rev-vdW-DF2 it had the lowest surface energy of 8 endings of 5 low-index faces that aren't polar, each in its smallest cell, at chemical potentials midway between those of the film's equilibria with its two neighbouring solids. In rev-vdW-DF2's tests of this slab with Cl, CO and an adatom, a finer k-mesh than the energies' moved an energy of adsorption by up to 0.02 eV (0.9%), a wider cell (where the site was the same) by 0.02 eV (0.9%), and more held layers by 0.02 eV (1.2%), where the percentages are of those energies' mean size.", "method": "Plane-wave PAW DFT in our DFT code. rev-vdW-DF2 made the structures and vibrations, from starts that learned potentials proposed, and r²SCAN+rVV10, optB88-vdW and RPBE are single points on those structures. optB88-vdW is close kin to rev-vdW-DF2, so their agreement shows little. RPBE has no dispersion, so it binds large fragments too weakly, to the slab and to each other. A star marks what is adsorbed. Energies are electronic, with no zero-point energy unless they say so. PET-MAD ran with D3 dispersion. The slab is Al48Ru36, with its lowest 48 atoms held, in a cell of 1.07 nm² by 30 Å, with a dipole correction. Its k-mesh is 2×2 shifted for structures and 3×3 for energies, which are extrapolated from a Gaussian smearing of 0.2 eV. Each energy had a search for lower electronic states. rev-vdW-DF2's also tested for a magnet, and the other methods have spin only where it found one. Each layer is the lowest that was found with every copy whole and touching the slab, and with no atom of the slab over about 1.8 Å from its site. It has to repeat with the cell, so an order that doesn't fit is missed. Copies may not come within bonding distance, of about 1.25 single bonds, except by metal, Si or B atoms, or as bare P. Nothing here tests a layer against breaking up, or against a compound of the film. The cell holds only a few copies, and some counts can't pack evenly in it. So where the binding jumps, and by how much, depends on the cell as well as on the ligand. ", "known_errors": ["Against 9 binding energies of H, O and small molecules on Ru, Rh and Ir, derived from measurements, the mean absolute error was 0.33 eV (29% of the mean size) in rev-vdW-DF2, 0.49 (43%) in r²SCAN+rVV10, 0.33 (29%) in optB88-vdW and 0.29 (25%) in RPBE. In rev-vdW-DF2, all of them were too strong. RPBE's error is mostly that of NH₃ and two alkanes, which it binds too weakly or not at all. In rev-vdW-DF2, 7 differences between them of over 0.2 eV (0.61 on average) were 25% off, and 100% had the right sign. So rev-vdW-DF2 missed our pass mark (0.2 eV and 25%, with differences under 50% off and 85% right in sign). Trends between faces are barely tested. No measured case had a halogen, a precursor or a large ligand, or was on Mo or a compound.", "Against the 7 densest layers seen in vacuum on Ru and Rh, the mean absolute error was 0.10 of a layer (17% of the mean size) in rev-vdW-DF2, 0.14 (23%) in r²SCAN+rVV10, 0.10 (17%) in optB88-vdW and 0.08 (14%) in RPBE. Ours end where one more molecule binds by under 30 kT, partly at assumed temperatures, and Cl's and Br's were 56% and 31% too dense in rev-vdW-DF2, though slow sticking may limit the measured ones. Against 2 measured falls of binding with coverage on Ru, the mean absolute error was 0.18 eV (41% of the mean size) in rev-vdW-DF2, 0.15 (34%) in r²SCAN+rVV10, 0.18 (40%) in optB88-vdW and 0.07 (16%) in RPBE. So rev-vdW-DF2 met our pass mark (20% in the layers, and 0.2 eV and 50% in the falls). No measured case was of a large ligand, or on Mo or a compound.", "For 42 random fragments and faces, a search twice as long from another seed differed by 0.010 eV a copy on average over 216 counts (4% of their mean change with coverage), and 0.24 at worst, where no atom of the slab had moved by over 0.8 Å. Where one had, it was 0.037 eV a copy on average over 69 counts (11% of their mean change with coverage), and 0.23 at worst.", "In 54 random cases with no spin in the narrower cells, VASP's r²SCAN+rVV10 gave the changes in a copy's mean energy with coverage within 0.011 eV of this program's on average (2.4% of their mean size), and 0.05 eV at worst."], "search": "At each count the learned potential PET-MAD began 64 to 96 relaxations, of ordered and random arrangements and of changes to the lowest. Another learned potential also ranked the lowest, with short anneals. DFT relaxed up to 5 of each count, and a lower one may exist.", "reaction": "7 CH4(g) → (EtCp)* + 9.5 H2(g)", "how_to_read": "A further copy's energy is the mean for those added since the row before. Structures have z from the clean slab's highest atom, and leave out H. Distances between copies leave out H.", "clean_face_in_rev-vdW-DF2": {"sides_Å": [[10.79, 0.0], [-4.15, 9.96]], "repeats_of_its_smallest_cell": 12, "work_function_eV": 3.36, "highest_atoms_Å": "Ru 2.91 7.06 -1.26; Ru 5.40 5.40 -1.26; Ru 7.89 3.74 -1.26; Ru -1.25 6.23 -1.26; Ru 1.25 4.57 -1.26; Ru 3.74 2.91 -1.26; Ru 6.23 1.25 -1.26; Ru 4.57 9.55 -1.26; Ru -0.42 2.08 -1.26; Ru 2.08 0.42 -1.26; Ru 0.42 8.72 -1.26; Ru 7.06 7.89 -1.26; Al 2.49 9.13 0.00; Al 4.98 7.47 0.00; Al 7.47 5.81 0.00; Al -1.66 8.30 0.00; Al 0.83 6.64 0.00; Al 3.32 4.98 0.00; Al 5.81 3.32 0.00; Al 8.30 1.66 0.00; Al -0.83 4.15 0.00; Al 1.66 2.49 0.00; Al 4.15 0.83 0.00; Al 0.00 0.00 0.00"}, "layers": [{"copies": 1, "per_nm²": 0.9, "each_further_copy_eV": {"rev-vdW-DF2": 5.77, "r²SCAN+rVV10": 6.75, "optB88-vdW": 5.67, "RPBE": 7.63, "range": "1.96 eV, 30% of their mean size (1.08 eV without RPBE)", "signs": "agree"}, "in_rev-vdW-DF2": {"copies_by_their_bonds": {"C to 1 Al": 1}, "bonds_to_the_slab_Å": {"C–Al": "2.23"}, "mean_bader_charge_e": -0.84, "work_function_eV": 3.4, "largest_move_of_a_slab_atom_Å": 0.18, "structure_Å": "C 3.55 3.01 3.59; C 2.09 2.83 3.19; C 1.35 4.09 2.87; C -0.08 4.18 2.71; C -0.42 5.52 2.50; C 0.80 6.29 2.39; C 1.87 5.37 2.69"}}, {"copies": 2, "per_nm²": 1.9, "each_further_copy_eV": {"rev-vdW-DF2": 5.68, "r²SCAN+rVV10": 6.64, "optB88-vdW": 5.53, "RPBE": 7.74, "range": "2.21 eV, 35% of their mean size (1.11 eV without RPBE)", "signs": "agree"}, "mean_of_all_copies_eV": {"rev-vdW-DF2": 5.72, "r²SCAN+rVV10": 6.7, "optB88-vdW": 5.6, "RPBE": 7.68}, "in_rev-vdW-DF2": {"copies_by_their_bonds": {"C to 1 Al (×2)": 1, "C to 1 Al": 1}, "bonds_to_the_slab_Å": {"C–Al": "2.26 to 2.38"}, "to_the_nearest_other_copy_Å": "3.77", "mean_bader_charge_e": -0.82, "work_function_eV": 3.4, "largest_move_of_a_slab_atom_Å": 0.16, "structure_Å": "C 5.42 0.04 3.58; C 5.96 1.43 3.25; C 4.93 2.44 2.84; C 5.20 3.77 2.42; C 3.93 4.48 2.36; C 2.92 3.55 2.70; C 3.52 2.29 2.94; C 4.97 9.59 4.77; C 5.03 9.44 3.24; C 6.31 8.78 2.81; C 6.59 7.38 2.88; C 7.96 7.19 2.65; C 8.56 8.45 2.34; C 7.51 9.44 2.47"}}, {"copies": 3, "per_nm²": 2.8, "each_further_copy_eV": {"rev-vdW-DF2": 5.8, "r²SCAN+rVV10": 6.74, "optB88-vdW": 5.58, "RPBE": 8.24, "range": "2.66 eV, 40% of their mean size (1.16 eV without RPBE)", "signs": "agree"}, "mean_of_all_copies_eV": {"rev-vdW-DF2": 5.75, "r²SCAN+rVV10": 6.71, "optB88-vdW": 5.59, "RPBE": 7.87}, "in_rev-vdW-DF2": {"copies_by_their_bonds": {"C to 1 Al": 2, "C to 1 Al (×2)": 1}, "bonds_to_the_slab_Å": {"C–Al": "2.21 to 2.44"}, "to_the_nearest_other_copy_Å": "3.50 to 3.58", "mean_bader_charge_e": -0.79, "work_function_eV": 3.54, "largest_move_of_a_slab_atom_Å": 0.18, "structure_Å": "C 9.20 0.04 4.81; C 8.99 0.54 3.37; C 10.04 1.51 2.93; C 9.89 2.93 2.88; C 11.13 3.51 2.56; C 12.08 2.44 2.33; C 11.37 1.22 2.61; C 1.15 11.15 4.68; C 0.94 10.98 3.16; C 0.83 9.54 2.77; C 1.91 8.68 2.40; C 1.39 7.33 2.38; C 0.02 7.39 2.68; C -0.34 8.75 2.88; C 3.20 5.13 4.67; C 3.81 4.63 3.36; C 5.07 5.34 2.96; C 5.20 6.76 2.79; C 6.54 7.05 2.52; C 7.26 5.81 2.39; C 6.31 4.77 2.73"}}, {"copies": 4, "per_nm²": 3.7, "each_further_copy_eV": {"rev-vdW-DF2": 7.26, "r²SCAN+rVV10": 8.21, "optB88-vdW": 6.99, "RPBE": 9.27, "range": "2.28 eV, 29% of their mean size (1.22 eV without RPBE)", "signs": "agree"}, "mean_of_all_copies_eV": {"rev-vdW-DF2": 6.13, "r²SCAN+rVV10": 7.08, "optB88-vdW": 5.94, "RPBE": 8.22}, "in_rev-vdW-DF2": {"copies_by_their_bonds": {"C to 1 Al (×2)": 3, "C to 1 Al": 1}, "bonds_to_the_slab_Å": {"C–Al": "2.09 to 2.35"}, "to_the_nearest_other_copy_Å": "3.17 to 3.36", "mean_bader_charge_e": -0.78, "work_function_eV": 3.74, "largest_move_of_a_slab_atom_Å": 0.22, "structure_Å": "C 4.96 7.25 5.20; C 4.35 7.98 3.99; C 3.40 7.11 3.22; C 3.65 5.77 2.81; C 2.47 5.23 2.27; C 1.44 6.26 2.31; C 2.06 7.39 2.93; C -0.48 0.83 5.87; C 0.18 0.70 4.49; C -0.51 1.58 3.48; C -1.80 1.34 2.95; C -2.25 2.48 2.24; C -1.18 3.47 2.31; C -0.15 2.88 3.09; C 5.74 2.43 6.20; C 5.86 2.98 4.77; C 4.98 2.24 3.81; C 5.34 1.20 2.97; C 4.16 0.68 2.30; C 3.05 1.44 2.84; C 3.55 2.39 3.71; C 9.07 4.77 5.89; C 9.82 5.84 5.09; C 9.00 6.45 3.99; C 7.87 5.90 3.35; C 7.42 6.78 2.33; C 8.29 7.96 2.37; C 9.23 7.72 3.41"}}], "denser_layers": "With 5 copies PET-MAD's relaxations left no such layer: two copies came within bonding distance (59 starts); a copy rose out of contact with the slab (5 starts). DFT didn't try that count. So the last row is where the search ended, and a real layer may saturate before or after it.", "whether_the_methods_agree_on_further_copies": {"margin_eV": 0.05, "on_each_member's_sign": {"agree": 4, "disagree": 0}, "on_each_pair's_order": {"agree": 4, "disagree": 2}}, "run_times": ["a search for a fragment's layers with the learned potential PET-MAD (164 atoms): 3,934 s on 16 vCPUs (AMD EPYC).", "anneals by molecular dynamics, and relaxations with a learned potential, and not DFT, 4 runs (100 to 148 atoms): 43 to 68 s each on one shared H100.", "relaxations with a learned potential, and not DFT, 4 runs (100 to 148 atoms): 2 s each on one shared H100.", "rev-vdW-DF2 relaxation of a slab in our DFT code, 19 runs (84 to 148 atoms): 28 to 426 s each on 16 vCPUs (AMD EPYC).", "rev-vdW-DF2 single point on a slab in our DFT code, with a search for lower electronic states, 6 runs (84 to 148 atoms): 17 to 358 s each on 16 vCPUs (AMD EPYC).", "r²SCAN+rVV10 single point on a slab in our DFT code, with a search for lower electronic states, 5 runs (84 to 148 atoms): 123 to 227 s each on 16 vCPUs (AMD EPYC, Intel Xeon).", "optB88-vdW single point on a slab in our DFT code, with a search for lower electronic states, 5 runs (84 to 148 atoms): 40 to 112 s each on 16 vCPUs (AMD EPYC, Intel Xeon).", "RPBE single point on a slab in our DFT code, with a search for lower electronic states, 5 runs (84 to 148 atoms): 26 to 131 s each on 16 vCPUs (AMD EPYC, Intel Xeon)."]}